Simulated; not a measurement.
{"material": "amorphous Ge₁₆Sb₁₃Se₇₁", "nominal_atomic_percent": {"Ge": 16.0, "Sb": 13.0, "Se": 71.0}, "how_its_cells_were_made": "A learned potential (a NEP) cooled 6 melts of about 100 atoms (starting temperature 1200 K) at 0.7 K/ps, under 0.3 GPa, and another, PET-MAD, annealed them. VASP, in r²SCAN+rVV10 without spin, then relaxed each glass's atoms and volume at 0 K. The melts were cooled under a load, which was chosen to bring six trial glasses near their measured densities. So fast a quench leaves more disorder than a real glass has, and the composition may really crystallise or unmix.", "cells": 6, "density": {"method": "The volume that VASP's r²SCAN+rVV10 gave after the learned potential's quench.", "known_error": "It was about 4% under the measured density in 32 chalcogenide glasses and films.", "g_per_cm3": 4.53}, "thermal_conductivity": {"method": "Calculated by the harmonic theory of Allen and Feldman, in r²SCAN+rVV10 without spin, by our plane-wave PAW DFT code. That relaxed each cell's atoms again at its volume, to 0.003 eV/Å, and found its force constants by perturbation theory, at 300 eV and Γ. They were interpolated to 4×4×4 wavevectors, with the long-ranged forces of the Born charges. Those forces are left out in cells 1, 4 and 6, where the filled and empty levels at that k-point, which may be a defect's, lie within 0.5 eV, and the levels there are smeared by 0.05 eV. A mode's diffusivity sums its couplings to the others by the heat flux, and we gave that sum's delta function a Gaussian's standard deviation of 0.35 to 0.39 meV, which is four spacings of the lower half of the modes. The modes have Bose–Einstein statistics, and the structure is frozen at every temperature. Anharmonicity, the long free paths of sound waves, any electrons' heat and a film's interfaces are left out.", "known_error": "It usually reads low, and it failed its check on changes. For about 35 chalcogenide glasses and films at room temperature, it gave a median of about 0.75 of the measured value, and 0.6 to 1.15 for eight in ten. Most bulk selenides read about 0.7, as did Ge₂Sb₂Te₅, the best-measured film, while one laboratory's films and two Te-rich glasses mostly read high. It followed the changes among bulk Ge–Ga–Se glasses, but among like tellurides it did worse than assuming none. Other temperatures are unchecked, and many such glasses soften or crystallise below 600 K.", "numerical_tests": "In tests on about ten chalcogenide cells, another k-point moved the value at 300 K by up to 4%, and the recommended 500 eV by about 1% at most. Leaving out the Born charges' forces lowered it by 2 to 6%. VASP's force constants, with our own sum, gave 7% more in one cell. Twice the atoms moved GeSe₂'s by −1 ± 3%.", "cautions": ["Some of these results are doubtful; see the notes after them."], "at_300_k_w_per_m_k": 0.143, "its_standard_error_over_the_cells": 0.002, "by_cell_at_300_k_w_per_m_k": {"1": 0.142, "2": 0.146, "3": 0.141, "4": 0.134, "5": 0.147, "6": 0.145}, "thermal_diffusivity_at_300_k_mm2_per_s": 0.111, "by_temperature_w_per_m_k": {"100 K": 0.13, "150 K": 0.137, "200 K": 0.14, "250 K": 0.142, "300 K": 0.143, "400 K": 0.143, "500 K": 0.144, "600 K": 0.144}, "notes_on_the_results": {"cautions": ["In cells 4 and 6, some interpolated modes away from Γ are imaginary, and are left out."]}}, "minimum_thermal_conductivity": {"method": "Cahill and Pohl's formula, for comparison, with the speeds of sound from Voigt's averages of VASP's r²SCAN+rVV10 elastic constants. For those a learned potential proposed how the ions follow a strain.", "known_error": "It reads high. For about 35 chalcogenides, the value at 300 K was a median 1.3 times the measured one, and 1.1 to 2.1 for eight in ten. Such cells' Young's moduli average about 14% under the measured ones, so the speeds are probably a little low.", "longitudinal_and_transverse_speeds_km_per_s": [2.17, 1.15], "at_300_k_w_per_m_k": 0.25, "at_high_temperature_w_per_m_k": 0.25}, "thermodynamics": {"method": "Our harmonic sums over the same r²SCAN+rVV10 modes of our DFT code, at constant volume.", "known_error": "They weren't checked against measurements. They leave out anharmonicity, expansion, the glass transition and the configurational entropy.", "heat_capacity_j_per_g_k": {"100 K": 0.211, "150 K": 0.249, "200 K": 0.268, "250 K": 0.278, "300 K": 0.284, "400 K": 0.29, "500 K": 0.293, "600 K": 0.295}, "vibrational_entropy_at_300_k_j_per_k_and_mole_of_atoms": 42.3, "zero_point_energy_mev_per_atom": 25.9}, "vibrations": {"method": "Our sums over the same harmonic r²SCAN+rVV10 modes and Allen–Feldman diffusivities of our DFT code, with the cells pooled. A participation ratio is 1 where all atoms share a mode's energy equally.", "known_error": "They weren't checked against measurements. In four cells of various glasses, VASP's wavenumbers agreed within about 5 cm⁻¹ (root mean square). So small a cell describes the lowest band poorly, and overstates a localised mode's participation ratio.", "columns": ["per cent of the modes", "their mean diffusivity in mm²/s", "per cent of the conductivity at 300 K", "their mean participation ratio at Γ", "per cent of the infrared intensity at Γ, by the Born charges of cells 2, 3 and 5"], "by_wavenumber_per_cm": {"0 to 20": [3.1, 0.43, 12.7, 0.38, 0.1], "20 to 40": [9.2, 0.28, 24.4, 0.47, 0.7], "40 to 60": [10.8, 0.207, 21.1, 0.47, 1.8], "60 to 80": [11.5, 0.154, 16.7, 0.45, 3.3], "80 to 100": [10.6, 0.106, 10.6, 0.4, 4.0], "100 to 120": [8.2, 0.069, 5.2, 0.33, 3.5], "120 to 140": [5.4, 0.04, 2.0, 0.23, 3.1], "140 to 160": [1.5, 0.007, 0.1, 0.07, 3.3], "160 to 180": [2.4, 0.022, 0.5, 0.07, 10.2], "180 to 200": [7.6, 0.03, 2.0, 0.16, 14.1], "200 to 220": [6.6, 0.024, 1.4, 0.16, 8.3], "220 to 240": [3.3, 0.011, 0.3, 0.06, 6.4], "240 to 260": [4.9, 0.021, 0.9, 0.11, 14.1], "260 to 280": [6.5, 0.019, 1.0, 0.12, 11.4], "280 to 300": [5.3, 0.019, 0.8, 0.1, 10.0], "300 to 320": [2.9, 0.015, 0.3, 0.09, 5.7], "320 to 340": [0.1, 0.003, 0.0, 0.05, 0.0]}}, "dielectric_response": {"method": "Perturbation theory in r²SCAN+rVV10 by our DFT code, on one shifted k-point, with the ions' part from the harmonic modes at Γ. One soft mode can dominate that part in a cell, so these are medians over cells 2, 3 and 5.", "known_error": "These weren't checked against measurements, and defect levels in a quenched cell's gap can inflate them. In 99 chalcogenide cells the electronic constant was a median 6% above that of a method in VASP, and the static one 9%.", "electronic_dielectric_constant": 7.48, "static_dielectric_constant": 11.7, "mean_born_charges_e": {"Ge": 2.49, "Sb": 2.77, "Se": -1.06}}, "run_times": ["r²SCAN+rVV10 relaxation, perturbation theory and Allen–Feldman sums in our DFT code, 3 runs (97 to 103 atoms): 931 to 2,886 s each on 16 vCPUs (AMD EPYC).", "r²SCAN+rVV10 relaxation, perturbation theory with a field and Allen–Feldman sums in our DFT code, 3 runs (97 to 103 atoms): 1,176 to 1,384 s each on 16 vCPUs (AMD EPYC)."]}